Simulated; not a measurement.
{"formula": "Ba2YbBiO6", "space_group": "R-3", "property": "electric field gradients and quadrupole couplings", "method": {"name": "r²SCAN", "program": "dft", "known_error": "In our tests on 74 crystals, none a known magnet or with a U, 83 quadrupole couplings lay typically 10% from the measured ones, but small ones can be far off, and in four salts with nearly degenerate d orbitals Fe's Mössbauer splittings were mostly 1.6 to 3 times too large."}, "notes": ["The gradients are for atoms at rest. Vzz is the tensor's principal value of largest size. A coupling is the size of eQVzz/h, for the isotope's tabulated quadrupole moment Q (Stone, IAEA, INDC(NDS)-0833, 2021, and for Bi arXiv:2503.19488). The gradients are calculated with harder PAW data than usual, which can change the gradients at elements other than Bi by about a tenth.", "Spin–orbit coupling is left out, which can move the gradients at and beside Yb and Bi. In our tests it moved some heavy elements' by next to nothing, and Bi's in Bi₂Se₃ by over half.", "The gradients are those of the magnetic state, whose order, uneven filling of the orbitals or slight distortion can give a site a gradient or an asymmetry that the structure's symmetry forbids. Where it makes a site's atoms differ, the largest is given. An NQR line leaves out the hyperfine field of that order, which would split it.", "The remaining notes are on the crystal's structure and ground state.", "r²SCAN binds trivalent Yb too weakly, by about 0.6 eV for each Yb atom beyond its usual error, and divalent YbCl₂ by 0.4, in our tests against measurement. It also puts Yb's filled 4f levels too high, which narrows the gap of a compound of divalent Yb or closes it.", "The ground state leaves out spin–orbit coupling, which may narrow or close its gap.", "Beside the open 4f shell of trivalent Ce, Eu or Yb, the gap in r²SCAN usually opens at the 4f levels, and was 4 to 8 times too narrow in our tests on five oxides.", "r²SCAN can choose the wrong magnetic order, or give one to a crystal that really has none."], "caution": "Some of these results are doubtful; see the notes after them.", "values": {"sites": {"Ba": {"Vzz_1e21_V_per_m2": 2.62, "asymmetry": 0.0, "isotope": "137Ba", "quadrupole_coupling_size_MHz": 15.0, "highest_NQR_line_MHz": 7.48}, "Yb": {"Vzz_1e21_V_per_m2": null}, "Bi": {"Vzz_1e21_V_per_m2": 0.47, "asymmetry": 0.11, "Vzz_axis": "along c", "isotope": "209Bi", "quadrupole_coupling_size_MHz": 4.84, "highest_NQR_line_MHz": 0.806}, "O": {"Vzz_1e21_V_per_m2": 8.42, "asymmetry": 0.09, "isotope": "17O", "quadrupole_coupling_size_MHz": 5.21, "highest_NQR_line_MHz": 1.56}}}, "structure": {"cell": {"a": 6.056, "c": 14.709}, "sites": [["Ba", "6c", 0, 0, 0.2504], ["Yb", "3a", 0, 0, 0], ["Bi", "3b", 0, 0, 0.5], ["O", "18f", 0.0079, 0.4654, 0.2486]], "relaxed_in": "r²SCAN", "starting_structure": "a calculated one from the Materials Project"}, "ground_state": {"method": "r²SCAN", "program": "dft", "energy_above_hull_meV_per_atom": 0, "magnetic_order": "antiferromagnetic"}, "notes_on_the_results": {"notes": ["In 10²¹ V/m², Vzz comes out as −0.53 (asymmetry 0.90) at Yb. That isn't given as a value, since the f shell may be partly filled, and this calculation can't be relied on for which of its orbitals are filled.", "By Löwdin's projections, Bi's p orbital along the axis of Vzz holds 0.57 electrons, and the two across it 0.57 each on average. These counts move charge from anions to cations, so they compare only between sites with like neighbours, and to about 0.03 electron. In our tests an imbalance of under 0.2 electron followed the gradient poorly.", "Where the asymmetry is near 1, Vzz's sign and axis say little.", "The remaining notes are on the crystal's structure and ground state.", "A further run with spin–orbit coupling ended with markedly other moments than the ground state's, which may or may not be the coupling's doing."]}, "run_times": {"this_property": ["r²SCAN single point with electric field gradients (20 atoms, 256 k-points, spin-polarised, 800 eV cutoff): 7.0 min on 16 vCPUs (AMD EPYC).", "r²SCAN single point, with its SCF unconverged (20 atoms, 256 k-points, spin-polarised): 7.6 min on 16 vCPUs (AMD EPYC).", "r²SCAN single point (20 atoms, 256 k-points, spin-polarised): 5.3 min on 32 vCPUs (AMD EPYC).", "Together these used 6.8 vCPU-hours."]}}